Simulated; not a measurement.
{"formula": "NaLaZr2O6", "space_group": "Imm2", "property": "effective masses", "method": {"name": "r²SCAN without spin–orbit coupling or phonons, as the bare bands' conductivity masses, averaged over each edge's carriers at 300 K", "program": "The DFT code and BoltzTraP2 26.3.1", "known_error": "In our tests against HSE06 with spin–orbit coupling, r²SCAN's mean masses were 8% off for the electrons of 12 semiconductors and 13% off for the holes of nine, which were mostly too light."}, "notes": ["A carrier's mass is the harmonic mean over directions.", "The distance to the next band is the least at one k-point, among the states within 0.1 eV of the edge.", "Coordinates of k are in the reciprocal axes of the conventional cell.", "The remaining notes are on the crystal's structure and ground state.", "The gap in r²SCAN is typically 20 to 30% too narrow, by our tests."], "structure": {"cell": {"a": 5.807, "b": 8.095, "c": 5.753}, "sites": [["Na", "2a", 0, 0, 0], ["La", "2b", 0, 0.5, 0.0331], ["Zr", "4d", 0, 0.2478, 0.5155], ["O", "2a", 0, 0, 0.4211], ["O", "2b", 0, 0.5, 0.6232], ["O", "8e", 0.2421, 0.3055, 0.2561]], "relaxed_in": "r²SCAN", "starting_structure": "a calculated one from the Materials Project"}, "values": {"electron_mass_mₑ": 1.1, "electron_masses_by_direction_mₑ": {"along a": 0.64, "along c": 0.84, "along b": 10}, "electron_density_of_states_mass_mₑ": 1.8, "effective_density_of_conduction_states_at_300_K_per_cm3": 6.3e+19, "conduction_bottom_at": "Γ", "distance_to_the_next_conduction_band_eV": 0.03, "hole_mass_mₑ": 3.0, "hole_masses_by_direction_mₑ": {"along c": 2.5, "along a": 2.6, "along b": 4.5}, "hole_density_of_states_mass_mₑ": 4.3, "effective_density_of_valence_states_at_300_K_per_cm3": 2.2e+20, "valence_top_at": "zone-boundary point k = (0, 1, 0)", "distance_to_the_next_valence_band_eV": 0.01}, "ground_state": {"method": "r²SCAN", "program": "dft", "energy_above_hull_meV_per_atom": 42, "magnetic_order": "none"}, "run_times": {"this_property": ["r²SCAN single point with band energies, 2 runs (10 atoms, 4×4×4 k-mesh): 14 s (bands at 64 k-points) and 14 s (bands at 57 k-points) on 4 vCPUs (Intel Xeon).", "r²SCAN single point with band energies, 4 runs (10 atoms, 4×4×4 k-mesh): from 10 s (bands at 251 k-points) to 15 s (bands at 320 k-points) on 16 vCPUs (Intel Xeon), summing to 48 s.", "BoltzTraP2, band interpolation and Boltzmann transport (10 atoms, 8 bands, 620 irreducible k-points): 25 s on 4 vCPUs (AMD EPYC).", "Together these used 16 vCPU-minutes."]}}